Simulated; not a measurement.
{"material": "amorphous SiO₂/largely crystalline HfO₂ with an oxide layer of 75% Tc and 25% Te", "family": "dipole layers between amorphous silica and largely crystalline hafnia", "design": {"dopant": "Te", "codopant": "Tc", "share": 75}, "added_cations_1e14_per_cm2": {"Tc": 5.44, "Te": 1.81}, "method": "Learned potentials made this structure. NEP89 quenched the two films, and PET-MAD relaxed them, and then, with every mass set to 25 u, melted the middle of the stack at 5000 K, held it at 3200 K for 4.5 ps, cooled it to 1400 K in 9 ps and then to 100 K, and relaxed it. r²SCAN at 500 eV (PAW, Γ point, dipole correction) then relaxed it for up to 12 steps, towards 0.12 eV/Å. Atoms tagged 0 stayed where the potentials put them, and those tagged 2 moved as one body. The undoped stacks' and crystalline oxides' values were calculated beforehand in the DFT code, with the same PAW files. A threshold shift is the vacuum step of a blank, which is the same stack with a layer of HfO₂, less this stack's. In trials with Tc alone, no chain of bonds joined the silica to the hafnia in 8 of 11 cells. The shift of such a cell is that of two separate faces with the oxide between them, and not of a bonded gate stack.", "check_against_measurements": "This method missed its check: for six elements, differences between mean shifts were 0.32 V off, where 0.25 was allowed and predicting no change gives 0.44. That supports a large change's direction, and not its size. The other quantities are unchecked. No measured shift was compared for Tc. No measured shift was compared for Te.", "limits": "There is no silicon channel, gate metal or fixed charge, and the layer was put at the interface by hand. The potentials have no explicit long-range electrostatics. PET-MAD's energies favour large dipoles more than r²SCAN's do, so it probably exaggerates differences between layers. The slab's free faces can set its gap. The melt's height is fixed by an assumed volume for each oxide, which the added thickness mostly repeats.", "note": "This is one small glass. Its step scatters from glass to glass by 0.6 to 1.2 V, depending on the layer, so only the mean of many is a prediction. A state's shares are as the DFT code divides it among the atoms, and another division would give other shares.", "zero_of_the_shifts": "The blank only adds HfO₂ to HfO₂, which should shift nothing, yet its vacuum step lies 0.26 ± 0.05 V from that of the stack with no layer, for an unknown cause. So the zero of these shifts is unsure by about that much, and those from the blank were mostly more negative than the measured ones.", "r2SCAN": {"vacuum_step_hafnia_less_silica_eV": -1.123, "slab_gap_eV": 1.172, "highest_filled_state_shares": {"O": 0.95, "Si": 0.0, "Hf": 0.05, "Tc": 0.0, "Te": 0.0}, "lowest_empty_state_shares": {"O": 0.48, "Si": 0.0, "Hf": 0.02, "Tc": 0.49, "Te": 0.0}, "threshold_shift_V": -0.782, "largest_force_left_eV_per_angstrom": 0.087, "dopants": {"Tc": {"effective_coordination_number": 3.92, "oxygen_bond_angstrom": 1.717, "share_of_its_oxygens_on_Si": 0.16, "share_of_its_oxygens_on_Hf": 0.32}, "Te": {"effective_coordination_number": 3.55, "oxygen_bond_angstrom": 1.963, "share_of_its_oxygens_on_Si": 0.33, "share_of_its_oxygens_on_Hf": 0.5}}, "Si_O_Si_bridges": 44, "oxygens_on_one_Si": 8, "O_O_bonds": 0}, "structure_from_the_learned_potentials": {"cell_angstrom": [10.5, 10.5, 32.0], "elements": "O O O O O Si O Si O O O O Si O Si O Si O Si O O O O Si O Si Si Si O Si O O O Si O Si Si O Si Si O O Si O O Si O Si O O O O O O O Si Si O O O O Si O O O O O O Si O O Si O Hf O O O O Hf Hf O O Hf O O Hf O O Hf O Hf O O O O O Hf O Hf O O O O O O O Hf O O O Hf Hf Hf O O Hf O Hf Hf O O O Hf Hf Hf O O O O O O Hf Hf Hf O O Hf O O O O O O Hf O O O Tc O O Te O O Te O O O O O O O O O Tc O O Tc Tc O O O O O Tc Tc O O", "tags": "000101110101011001100000000101101110000000101101110011000101111110111101122221211211221121212222121122221221211221121212221111222112111211111212111111111111111111111111111111111", "positions_angstrom": [[1.98, 3.914, 8.031], [7.871, 2.614, 8.148], [5.545, 5.747, 6.653], [5.032, 8.026, 10.475], [4.013, 0.08, 6.072], [1.059, 1.678, 12.017], [3.459, 3.662, 10.586], [2.17, 4.388, 11.228], [9.98, 6.447, 5.271], [7.644, 4.824, 12.844], [4.756, 4.007, 8.42], [5.466, 1.922, 10.232], [0.583, 4.335, 8.76], [6.686, 9.947, 10.038], [4.076, 8.944, 11.45], [0.914, 9.46, 9.01], [7.845, 2.907, 6.534], [1.359, 3.27, 12.101], [2.04, 10.47, 9.598], [8.814, 4.104, 6.012], [8.344, 1.584, 5.698], [6.611, 7.559, 8.33], [1.002, 4.284, 5.617], [5.262, 9.753, 6.689], [1.362, 9.98, 6.496], [8.335, 0.04, 6.22], [10.143, 5.045, 6.111], [8.827, 0.575, 11.618], [5.351, 8.254, 6.065], [5.329, 6.197, 15.349], [10.016, 1.378, 12.404], [2.798, 0.661, 8.324], [4.214, 0.734, 15.029], [6.05, 0.601, 11.042], [5.985, 4.496, 10.716], [9.176, 7.733, 5.909], [5.084, 4.227, 6.851], [10.095, 8.07, 7.206], [2.203, 3.553, 6.443], [0.196, 9.522, 7.561], [6.27, 3.27, 6.283], [4.989, 9.603, 8.276], [7.51, 4.724, 11.227], [9.394, 0.018, 7.476], [8.954, 1.011, 10.052], [4.947, 3.482, 9.97], [2.123, 1.965, 6.138], [3.073, 6.636, 13.308], [7.298, 0.99, 12.024], [4.409, 6.054, 13.999], [6.756, 10.362, 6.56], [8.835, 9.25, 5.292], [2.625, 5.613, 12.144], [4.91, 10.286, 11.899], [10.26, 2.956, 8.933], [2.582, 0.539, 6.725], [6.294, 7.138, 6.782], [2.901, 9.498, 10.515], [7.734, 7.048, 6.101], [3.452, 8.087, 12.663], [8.817, 8.316, 9.666], [8.032, 6.118, 13.782], [8.215, 6.077, 10.652], [2.794, 3.085, 14.901], [1.417, 1.123, 10.544], [10.331, 5.324, 7.714], [8.352, 3.474, 10.64], [1.076, 4.96, 10.159], [8.819, 2.494, 9.445], [4.98, 5.048, 16.435], [3.7, 4.014, 6.034], [5.903, 8.716, 9.281], [3.198, 2.485, 17.492], [1.814, 7.259, 25.202], [5.312, 0.576, 26.729], [0.064, 0.889, 24.903], [5.311, 3.383, 26.667], [2.473, 2.723, 20.146], [8.815, 2.009, 25.196], [5.505, 1.032, 21.507], [9.011, 10.436, 16.521], [1.812, 0.576, 26.724], [1.91, 6.499, 21.271], [9.106, 9.511, 11.893], [5.316, 8.636, 26.675], [5.315, 7.26, 25.206], [7.838, 7.192, 17.785], [4.235, 10.427, 17.725], [3.565, 9.924, 26.301], [1.82, 7.522, 23.062], [0.066, 9.926, 26.299], [10.173, 5.798, 16.868], [3.564, 0.89, 24.909], [8.814, 5.823, 26.726], [5.309, 5.822, 26.729], [7.068, 8.668, 24.724], [1.605, 0.975, 21.284], [0.064, 6.142, 24.907], [0.023, 8.899, 22.606], [5.439, 7.437, 22.921], [1.812, 5.822, 26.722], [3.564, 6.143, 24.906], [1.81, 3.383, 26.662], [7.063, 6.144, 24.914], [7.189, 2.312, 21.057], [3.557, 3.412, 24.712], [0.061, 4.672, 26.291], [10.408, 2.282, 20.969], [0.064, 8.663, 24.721], [8.812, 2.186, 23.041], [0.041, 3.411, 22.616], [3.56, 4.673, 26.293], [5.313, 2.008, 25.2], [0.031, 7.536, 21.115], [6.676, 5.191, 21.498], [7.065, 9.926, 26.305], [5.481, 2.324, 23.01], [1.813, 2.008, 25.193], [7.111, 8.884, 22.613], [1.817, 8.634, 26.67], [8.813, 3.384, 26.665], [0.059, 3.414, 24.708], [3.732, 6.235, 17.522], [5.043, 6.33, 21.283], [9.061, 6.129, 21.409], [8.779, 10.015, 22.844], [7.062, 3.417, 24.714], [7.064, 0.894, 24.915], [8.816, 8.635, 26.678], [3.606, 0.347, 21.326], [8.846, 4.684, 22.762], [7.062, 4.673, 26.298], [7.133, 3.552, 22.598], [3.539, 9.127, 22.641], [8.727, 7.464, 23.009], [8.819, 0.577, 26.726], [8.792, 0.937, 21.248], [0.52, 5.092, 21.666], [6.518, 9.427, 18.54], [3.535, 7.884, 21.052], [1.632, 2.196, 22.96], [3.573, 8.666, 24.719], [1.68, 6.066, 19.234], [8.815, 7.262, 25.207], [0.111, 7.272, 11.43], [7.486, 7.662, 20.649], [3.491, 5.296, 21.636], [3.465, 1.823, 14.007], [2.152, 5.427, 16.648], [4.723, 7.444, 16.234], [0.336, 4.922, 18.478], [1.886, 0.139, 19.216], [9.327, 5.474, 19.484], [0.727, 5.34, 15.216], [7.346, 2.082, 17.027], [6.89, 6.279, 14.914], [5.313, 6.886, 19.16], [7.986, 7.424, 12.788], [1.768, 6.755, 14.33], [8.772, 0.888, 19.159], [2.079, 0.976, 13.093], [10.09, 2.43, 17.141], [10.492, 10.259, 21.066], [8.801, 1.333, 17.441], [4.165, 4.63, 18.972], [4.608, 2.495, 12.968], [6.841, 7.847, 18.936], [3.742, 2.939, 18.999], [5.385, 10.007, 22.934], [5.045, 1.943, 19.536], [7.019, 10.258, 21.071], [1.743, 10.034, 22.794], [9.54, 6.026, 14.372], [2.672, 9.841, 17.862], [9.027, 7.73, 11.22], [1.83, 10.193, 16.453], [2.789, 8.099, 18.058]]}, "structure_after_r2SCAN": {"cell_angstrom": [10.5, 10.5, 32.0], "elements": "O O O O O Si O Si O O O O Si O Si O Si O Si O O O O Si O Si Si Si O Si O O O Si O Si Si O Si Si O O Si O O Si O Si O O O O O O O Si Si O O O O Si O O O O O O Si O O Si O Hf O O O O Hf Hf O O Hf O O Hf O O Hf O Hf O O O O O Hf O Hf O O O O O O O Hf O O O Hf Hf Hf O O Hf O Hf Hf O O O Hf Hf Hf O O O O O O Hf Hf Hf O O Hf O O O O O O Hf O O O Tc O O Te O O Te O O O O O O O O O Tc O O Tc Tc O O O O O Tc Tc O O", "tags": "000101110101011001100000000101101110000000101101110011000101111110111101122221211211221121212222121122221221211221121212221111222112111211111212111111111111111111111111111111111", "positions_angstrom": [[1.98, 3.914, 8.031], [7.871, 2.614, 8.148], [5.545, 5.747, 6.653], [5.064, 8.042, 10.483], [4.013, 0.08, 6.072], [1.085, 1.664, 12.022], [3.468, 3.696, 10.589], [2.169, 4.389, 11.235], [9.98, 6.447, 5.271], [7.672, 4.859, 12.808], [4.756, 4.007, 8.42], [5.478, 1.948, 10.237], [0.583, 4.335, 8.76], [6.691, 9.968, 10.024], [4.098, 8.967, 11.435], [0.914, 9.46, 9.01], [7.845, 2.907, 6.534], [1.398, 3.254, 12.122], [2.042, 10.467, 9.594], [8.814, 4.104, 6.012], [8.344, 1.584, 5.698], [6.611, 7.559, 8.33], [1.002, 4.284, 5.617], [5.262, 9.753, 6.689], [1.362, 9.98, 6.496], [8.335, 0.04, 6.22], [10.143, 5.045, 6.111], [8.844, 0.587, 11.617], [5.351, 8.254, 6.065], [5.378, 6.21, 15.279], [10.039, 1.378, 12.409], [2.798, 0.661, 8.324], [4.374, 0.741, 14.935], [6.065, 0.623, 11.03], [5.994, 4.523, 10.702], [9.176, 7.733, 5.909], [5.084, 4.227, 6.851], [10.095, 8.07, 7.206], [2.203, 3.553, 6.443], [0.196, 9.522, 7.561], [6.27, 3.27, 6.283], [4.989, 9.603, 8.276], [7.52, 4.748, 11.196], [9.394, 0.018, 7.476], [8.959, 1.025, 10.054], [4.951, 3.505, 9.971], [2.123, 1.965, 6.138], [3.11, 6.658, 13.284], [7.313, 0.992, 12.022], [4.457, 6.055, 13.93], [6.756, 10.362, 6.56], [8.835, 9.25, 5.292], [2.59, 5.623, 12.163], [4.916, 10.317, 11.885], [10.26, 2.956, 8.933], [2.582, 0.539, 6.725], [6.294, 7.138, 6.782], [2.918, 9.496, 10.499], [7.734, 7.048, 6.101], [3.476, 8.107, 12.647], [8.808, 8.363, 9.621], [8.08, 6.146, 13.739], [8.206, 6.107, 10.598], [2.774, 2.986, 14.942], [1.429, 1.122, 10.543], [10.331, 5.324, 7.714], [8.361, 3.494, 10.628], [1.068, 4.946, 10.169], [8.82, 2.502, 9.441], [5.052, 5.048, 16.359], [3.7, 4.014, 6.034], [5.916, 8.729, 9.273], [3.51, 2.453, 17.42], [2.116, 7.168, 25.044], [5.613, 0.485, 26.572], [0.365, 0.799, 24.745], [5.612, 3.292, 26.51], [2.766, 2.707, 20.056], [9.116, 1.918, 25.039], [5.808, 0.926, 21.357], [9.02, 10.878, 16.183], [2.113, 0.486, 26.567], [2.206, 6.424, 21.14], [9.139, 9.518, 11.859], [5.617, 8.546, 26.518], [5.616, 7.17, 25.048], [7.989, 6.886, 17.603], [4.504, 10.281, 17.604], [3.866, 9.834, 26.143], [2.124, 7.45, 22.913], [0.367, 9.836, 26.141], [10.386, 5.897, 16.762], [3.865, 0.8, 24.752], [9.116, 5.733, 26.569], [5.611, 5.732, 26.572], [7.369, 8.578, 24.567], [1.914, 0.905, 21.143], [0.365, 6.052, 24.75], [0.328, 8.837, 22.46], [5.74, 7.353, 22.748], [2.114, 5.732, 26.565], [3.865, 6.053, 24.749], [2.112, 3.293, 26.504], [7.365, 6.053, 24.756], [7.487, 2.208, 20.898], [3.859, 3.322, 24.554], [0.363, 4.582, 26.134], [10.7, 2.208, 20.805], [0.365, 8.573, 24.564], [9.112, 2.093, 22.877], [0.325, 3.318, 22.462], [3.861, 4.582, 26.136], [5.614, 1.918, 25.043], [0.358, 7.478, 20.964], [6.893, 5.063, 21.335], [7.367, 9.836, 26.148], [5.781, 2.22, 22.852], [2.114, 1.917, 25.036], [7.414, 8.806, 22.475], [2.118, 8.544, 26.513], [9.114, 3.294, 26.508], [0.36, 3.324, 24.551], [3.793, 6.202, 17.461], [5.306, 6.236, 21.134], [9.42, 6.048, 21.251], [9.073, 9.939, 22.687], [7.363, 3.327, 24.557], [7.365, 0.803, 24.758], [9.117, 8.545, 26.521], [3.907, 0.247, 21.159], [9.129, 4.588, 22.563], [7.363, 4.583, 26.14], [7.421, 3.452, 22.436], [3.838, 9.043, 22.491], [9.026, 7.381, 22.835], [9.12, 0.486, 26.569], [9.095, 0.853, 21.076], [0.826, 5.021, 21.539], [7.004, 9.282, 18.265], [3.815, 7.8, 20.892], [1.924, 2.118, 22.803], [3.874, 8.576, 24.562], [2.02, 5.971, 19.084], [9.116, 7.172, 25.049], [0.099, 7.273, 11.359], [7.833, 7.534, 20.406], [3.773, 5.221, 21.553], [3.502, 1.804, 13.988], [2.255, 5.307, 16.565], [4.752, 7.44, 16.161], [0.63, 4.881, 18.264], [2.154, 0.172, 19.04], [9.672, 5.453, 19.322], [0.785, 5.365, 15.101], [7.165, 2.095, 17.257], [6.945, 6.319, 14.875], [5.523, 6.936, 19.006], [8.01, 7.455, 12.75], [1.838, 6.812, 14.351], [9.06, 0.856, 18.955], [2.123, 0.939, 13.077], [9.814, 2.893, 17.071], [10.8, 10.183, 20.912], [8.758, 1.555, 17.354], [4.455, 4.627, 18.91], [4.568, 2.578, 12.941], [7.122, 7.7, 18.75], [4.04, 2.928, 18.922], [5.688, 9.923, 22.79], [5.322, 1.917, 19.46], [7.314, 10.13, 20.894], [2.051, 9.961, 22.647], [9.597, 6.046, 14.298], [2.889, 9.846, 17.68], [9.02, 7.75, 11.166], [2.098, 10.318, 16.276], [2.808, 8.102, 17.855]]}, "run_times": ["melt and quench of 2 cells with the learned potential PET-MAD, 64 runs (177 atoms): 2,347 to 5,969 s each on 4 vCPUs (AMD EPYC, Intel Xeon).", "r²SCAN relaxation, 125 runs (177 atoms): 145 to 1,381 s each on 16 vCPUs (AMD EPYC, Intel Xeon).", "HSE06 single point, 3 runs (177 atoms): 746 to 1,164 s each on 16 vCPUs (AMD EPYC)."]}